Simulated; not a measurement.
{"material": "amorphous Sc₀.₈Dy₀.₂O₀.₉₁N₀.₃₉ on GaN", "family": "amorphous insulators on GaN and silicon carbide", "design": {"channel": "GaN", "host": "Sc", "guest": "Dy", "share": 0.2, "nitrogen": 0.3}, "what": "one cell of amorphous Sc₀.₈Dy₀.₂O₀.₉₁N₀.₃₉", "formula": "Dy9Sc37N18O42", "method": "Quenched from the melt with the learned potential PET-MAD, which also gave the vibrations, and relaxed with its cell in r²SCAN (our DFT code). The gap with vibrations is from one snapshot, so its difference from the gap at rest is noisy. A gap is at Γ. It passes over one filled level for every 20 anions, and up to as many empty ones that are spread over fewer than ten atoms. The optical permittivity is from r²SCAN in VASP.", "check_against_measurements": {"summary": "Barriers for holes were compared with 18 photoemission values from three groups, mostly of simple oxides on GaN. A change of insulator within one group's values was 0.63 eV off, against 1.03 eV for predicting no change, but among the metal oxides alone it was hardly better than predicting no change. Barriers for electrons failed the same check (1.6 eV off, no better than no change), and oxynitrides, the interface's own dipole and the other properties are unchecked.", "properties": {"barrier for holes": {"bar": "missed, with an error in a change of 0.63 eV, where 0.5 was allowed and predicting no change gives 1.03", "least_change_taken_as_resolved": "0.65 eV"}}, "failed": {"barrier for electrons": "an error in a change of 1.63 eV, against a bar of 0.50 and 1.60 for predicting no change"}}, "known_limit": "Against 12 measured cases on GaN and SiC, ten of this method's conduction edges were within about 0.8 eV, as often high as low. MgO's was about 3 eV too low, and that of an oxide of Al and Ti 1.5 eV too high. So a change in the barrier for electrons between insulators was no better than predicting none. Where our DFT code holds a lanthanide's 4f shell in the core, it uses pslibrary's PAW files with an added f projector. That projector was set by agreement with VASP, so a repeat in VASP isn't wholly independent.", "caveats": ["The learned potential treated Dy as Y. DFT has Dy with its 4f shell in the core, so the edges leave out any 4f levels.", "By our own rule, a cell is partly crystallised if its cations' strongest Bragg peak is over half a perfect crystal's. Glassy ones have 0.15 to 0.4 of it, and some lie between.", "The hybrid's gaps of these glasses can miss those of real films by about 2 eV either way. Silica's is 9.9 eV against a measured 8.9 (Afanas'ev and Stesmans, 2000), and MgO's barriers on GaN are 2.3 eV for holes and 0.1 for electrons, against a measured 1.2 and 2.8 (Supardan and colleagues, 2019)."], "quench_ps": 13.8, "partly_crystallised": false, "gap_ev": {"r2scan": 2.911, "hse06": 3.797, "dielectric_dependent_pbe0": 4.159, "dielectric_dependent_pbe0_with_vibrations": 3.805}, "cations": {"Dy": {"anions_around": 6.333, "median_bond_angstrom": 2.342}, "Sc": {"anions_around": 5.486, "median_bond_angstrom": 2.132}}, "largest_force_left_ev_angstrom": 0.049, "structure_from_learned_potential": {"lattice_angstrom": [[11.265, 0.0, 0.0], [0.0, 11.265, 0.0], [0.0, 0.0, 11.265]], "sites_fractional": [["O", 0.6208, 0.7534, 0.5037], ["Sc", 0.7917, 0.5031, 0.2432], ["O", 0.1474, 0.7604, 0.1268], ["Sc", 0.8012, 0.961, 0.2619], ["O", 0.4453, 0.6787, 0.9156], ["O", 0.5423, 0.9865, 0.5264], ["Sc", 0.6376, 0.4733, 0.8227], ["Sc", 0.5127, 0.8652, 0.4088], ["Sc", 0.6492, 0.8866, 0.6329], ["Sc", 0.802, 0.2512, 0.3139], ["Sc", 0.383, 0.7415, 0.7377], ["Dy", 0.263, 0.8595, 0.271], ["Sc", 0.312, 0.7748, 0.0006], ["N", 0.5046, 0.8811, 0.7448], ["O", 0.9031, 0.8188, 0.1701], ["O", 0.3858, 0.7028, 0.1607], ["Sc", 0.6236, 0.1532, 0.8193], ["N", 0.2873, 0.0551, 0.2111], ["O", 0.9055, 0.6417, 0.3824], ["Sc", 0.1512, 0.069, 0.8562], ["O", 0.1596, 0.5376, 0.2433], ["O", 0.3154, 0.0099, 0.4598], ["Sc", 0.817, 0.7035, 0.0522], ["Dy", 0.6315, 0.2816, 0.0697], ["O", 0.229, 0.3698, 0.7457], ["O", 0.0315, 0.2152, 0.7994], ["N", 0.2182, 0.6816, 0.8631], ["Sc", 0.3298, 0.5304, 0.8455], ["O", 0.1526, 0.541, 0.4905], ["Sc", 0.1287, 0.2336, 0.6257], ["Sc", 0.2472, 0.696, 0.5078], ["Sc", 0.4029, 0.334, 0.6493], ["O", 0.018, 0.2855, 0.0596], ["Sc", 0.9729, 0.7633, 0.5101], ["O", 0.4715, 0.3879, 0.0704], ["O", 0.7463, 0.1068, 0.1453], ["N", 0.0058, 0.6613, 0.6617], ["O", 0.7266, 0.6053, 0.9123], ["Sc", 0.5593, 0.3897, 0.3724], ["Sc", 0.1493, 0.1592, 0.1464], ["Sc", 0.6206, 0.5706, 0.576], ["N", 0.7664, 0.5002, 0.6799], ["Sc", 0.609, 0.7496, 0.8567], ["Sc", 0.3885, 0.2926, 0.9484], ["O", 0.9996, 0.4736, 0.8467], ["Sc", 0.1271, 0.3309, 0.9104], ["O", 0.4615, 0.4018, 0.8161], ["Dy", 0.6286, 0.1623, 0.5279], ["N", 0.4907, 0.1767, 0.6796], ["N", 0.2403, 0.4567, 0.9877], ["Dy", 0.0946, 0.8097, 0.7788], ["N", 0.2359, 0.1862, 0.9746], ["O", 0.4998, 0.2172, 0.3816], ["Sc", 0.6264, 0.9988, 0.0382], ["N", 0.1208, 0.8, 0.4029], ["O", 0.3068, 0.5924, 0.6579], ["O", 0.5227, 0.4232, 0.5519], ["N", 0.9222, 0.385, 0.3146], ["N", 0.2242, 0.9287, 0.9523], ["N", 0.9893, 0.9835, 0.895], ["Sc", 0.1219, 0.5164, 0.6687], ["N", 0.5098, 0.1435, 0.9794], ["N", 0.76, 0.0503, 0.6505], ["O", 0.7011, 0.65, 0.1868], ["O", 0.7612, 0.7931, 0.7481], ["O", 0.2534, 0.8329, 0.6391], ["Sc", 0.3321, 0.1588, 0.3618], ["Sc", 0.0451, 0.4038, 0.1942], ["Sc", 0.8415, 0.9558, 0.7919], ["Sc", 0.8628, 0.6334, 0.775], ["N", 0.6839, 0.3644, 0.2346], ["O", 0.005, 0.0458, 0.1429], ["Dy", 0.0869, 0.595, 0.9839], ["Sc", 0.5576, 0.7624, 0.142], ["O", 0.7465, 0.3087, 0.4751], ["Dy", 0.3467, 0.5129, 0.155], ["O", 0.8415, 0.8678, 0.4319], ["Dy", 0.8795, 0.3411, 0.7617], ["O", 0.5505, 0.6284, 0.7267], ["O", 0.7931, 0.0872, 0.3868], ["O", 0.0113, 0.3733, 0.6085], ["Dy", 0.8795, 0.4642, 0.4947], ["Sc", 0.0386, 0.6836, 0.2599], ["O", 0.4629, 0.8979, 0.0591], ["Sc", 0.16, 0.97, 0.5408], ["O", 0.2698, 0.2846, 0.5123], ["N", 0.7178, 0.31, 0.881], ["Sc", 0.0397, 0.895, 0.0485], ["O", 0.955, 0.7326, 0.9234], ["O", 0.9985, 0.9092, 0.6226], ["O", 0.0522, 0.114, 0.5133], ["O", 0.3927, 0.4532, 0.3325], ["Sc", 0.2304, 0.4182, 0.3928], ["O", 0.1849, 0.2902, 0.2674], ["O", 0.6776, 0.8163, 0.0136], ["O", 0.6964, 0.5451, 0.4073], ["Sc", 0.4052, 0.018, 0.6505], ["Sc", 0.7364, 0.7263, 0.3621], ["Dy", 0.8922, 0.132, 0.0007], ["N", 0.6349, 0.8685, 0.2727], ["N", 0.7369, 0.0406, 0.907], ["O", 0.2218, 0.0739, 0.687], ["Sc", 0.3551, 0.0395, 0.0358], ["O", 0.9398, 0.5659, 0.13], ["O", 0.3726, 0.7609, 0.4014], ["Sc", 0.8902, 0.0283, 0.5248]]}, "structure_after_r2scan": {"lattice_angstrom": [[10.84, -0.103, 0.342], [-0.103, 11.404, -0.092], [0.342, -0.092, 11.383]], "sites_fractional": [["O", 0.5832, 0.7399, 0.5229], ["Sc", 0.7912, 0.5092, 0.2533], ["O", 0.148, 0.7671, 0.1102], ["Sc", 0.7932, 0.9684, 0.2399], ["O", 0.47, 0.6513, 0.9756], ["O", 0.5325, 0.9795, 0.55], ["Sc", 0.6415, 0.4706, 0.8428], ["Sc", 0.4848, 0.8714, 0.4236], ["Sc", 0.6561, 0.8764, 0.6267], ["Sc", 0.8144, 0.2565, 0.3219], ["Sc", 0.3878, 0.7293, 0.7009], ["Dy", 0.2636, 0.8666, 0.2652], ["Sc", 0.3227, 0.7868, 0.9935], ["N", 0.5052, 0.8644, 0.7651], ["O", 0.9018, 0.8214, 0.1729], ["O", 0.3729, 0.7248, 0.1681], ["Sc", 0.6295, 0.1611, 0.8189], ["N", 0.2721, 0.0628, 0.2003], ["O", 0.896, 0.6498, 0.3831], ["Sc", 0.1527, 0.0746, 0.8493], ["O", 0.1652, 0.553, 0.2434], ["O", 0.324, 0.9904, 0.4208], ["Sc", 0.816, 0.7023, 0.056], ["Dy", 0.6354, 0.2793, 0.0794], ["O", 0.2238, 0.3557, 0.7355], ["O", 0.0215, 0.2139, 0.8121], ["N", 0.2505, 0.6843, 0.8473], ["Sc", 0.3697, 0.5454, 0.87], ["O", 0.1263, 0.5289, 0.4839], ["Sc", 0.1299, 0.2268, 0.6167], ["Sc", 0.2279, 0.6869, 0.4929], ["Sc", 0.3998, 0.3223, 0.6596], ["O", 0.0119, 0.2947, 0.06], ["Sc", 0.9591, 0.7635, 0.5195], ["O", 0.4834, 0.3959, 0.0683], ["O", 0.7334, 0.0982, 0.1344], ["N", 0.0216, 0.665, 0.6586], ["O", 0.7352, 0.6073, 0.918], ["Sc", 0.5534, 0.3862, 0.3765], ["Sc", 0.1362, 0.1679, 0.1453], ["Sc", 0.6131, 0.5566, 0.589], ["N", 0.7652, 0.5016, 0.6879], ["Sc", 0.6061, 0.7457, 0.8651], ["Sc", 0.3919, 0.2977, 0.9577], ["O", 0.0102, 0.481, 0.8399], ["Sc", 0.1289, 0.3344, 0.9096], ["O", 0.4635, 0.3937, 0.8179], ["Dy", 0.6249, 0.1567, 0.5292], ["N", 0.4908, 0.171, 0.6914], ["N", 0.2432, 0.4617, 0.9917], ["Dy", 0.1079, 0.8146, 0.7737], ["N", 0.2311, 0.1897, 0.9717], ["O", 0.5022, 0.2091, 0.3795], ["Sc", 0.6228, 0.0009, 0.0257], ["N", 0.1074, 0.8076, 0.4008], ["O", 0.3058, 0.5885, 0.6193], ["O", 0.5213, 0.4089, 0.5564], ["N", 0.9304, 0.3975, 0.3144], ["N", 0.2299, 0.9327, 0.9327], ["N", 0.9916, 0.9801, 0.888], ["Sc", 0.1345, 0.5111, 0.6674], ["N", 0.5087, 0.1486, 0.9802], ["N", 0.7598, 0.0534, 0.6463], ["O", 0.6923, 0.6511, 0.1951], ["O", 0.7646, 0.7886, 0.7468], ["O", 0.2652, 0.8358, 0.6249], ["Sc", 0.3293, 0.1543, 0.3535], ["Sc", 0.056, 0.4181, 0.1849], ["Sc", 0.8476, 0.956, 0.7802], ["Sc", 0.8696, 0.6361, 0.7767], ["N", 0.6918, 0.3608, 0.2431], ["O", 0.9896, 0.0497, 0.1313], ["Dy", 0.0946, 0.6027, 0.977], ["Sc", 0.5541, 0.7688, 0.1494], ["O", 0.7607, 0.3014, 0.4839], ["Dy", 0.3583, 0.5326, 0.1545], ["O", 0.8055, 0.8551, 0.4812], ["Dy", 0.8854, 0.3471, 0.7635], ["O", 0.529, 0.6135, 0.7511], ["O", 0.8079, 0.0794, 0.3735], ["O", 0.0131, 0.3629, 0.6064], ["Dy", 0.8962, 0.4676, 0.4955], ["Sc", 0.0322, 0.6932, 0.2553], ["O", 0.4572, 0.9044, 0.0575], ["Sc", 0.1668, 0.963, 0.5313], ["O", 0.27, 0.2791, 0.4996], ["N", 0.7214, 0.3132, 0.8907], ["Sc", 0.0399, 0.8992, 0.0405], ["O", 0.9648, 0.7361, 0.9211], ["O", 0.9992, 0.911, 0.6263], ["O", 0.0639, 0.1059, 0.502], ["O", 0.3962, 0.4568, 0.3256], ["Sc", 0.2266, 0.4136, 0.3879], ["O", 0.1835, 0.3001, 0.2573], ["O", 0.6835, 0.8214, 0.0181], ["O", 0.6897, 0.5412, 0.4189], ["Sc", 0.4089, 0.007, 0.6893], ["Sc", 0.7148, 0.7277, 0.3775], ["Dy", 0.8948, 0.1359, 0.9854], ["N", 0.6231, 0.8687, 0.2884], ["N", 0.7393, 0.0466, 0.8948], ["O", 0.2244, 0.0709, 0.6778], ["Sc", 0.3485, 0.0459, 0.0299], ["O", 0.9436, 0.5735, 0.1285], ["O", 0.3613, 0.7516, 0.3917], ["Sc", 0.8906, 0.0228, 0.5169]]}, "run_times": ["r²SCAN and HSE06 on the channel's crystal in our DFT code (4 atoms): 11 s on 16 vCPUs (Intel Xeon).", "melt, quench and vibrations of the glass with PET-MAD, 6 runs (106 atoms): 1,124 to 1,541 s each on 4 vCPUs (AMD EPYC, Intel Xeon).", "r²SCAN relaxation of the glass in our DFT code, 6 runs (106 atoms): 292 to 595 s each on 16 vCPUs (Intel Xeon).", "levels of the glass in our DFT code, once with HSE06 and twice with dielectric-dependent PBE0, 6 runs (106 atoms): 327 to 682 s each on 16 vCPUs (Intel Xeon).", "melt and quench of the insulator on the channel with PET-MAD, 10 runs (291 atoms): 860 to 1,630 s each on 16 vCPUs (AMD EPYC, Intel Xeon).", "r²SCAN relaxation of the stack in our DFT code, 10 runs (381 atoms): 470 to 1,633 s each on 16 vCPUs (Intel Xeon)."]}